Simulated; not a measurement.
{"formula": "C6H4BrHgNO2", "space_group": "C2/c", "property": "spin–orbit splittings at the band edges", "method": {"name": "r²SCAN with spin–orbit coupling", "program": "dft", "known_error": "In our tests on 11 semiconductors with no atom heavier than tellurium, r²SCAN's split-off energies were typically 5% under the measured ones (in Carrier and Wei, arXiv:cond-mat/0403409), while its gaps are usually too narrow, and its spin splittings have had only one test against measurement (Sakano et al., arXiv:1205.3005)."}, "notes": ["The bands, and so the gap, were made self-consistent with spin–orbit coupling, with no atom moved.", "The crystal has an inversion, which with time reversal keeps every level twofold, so no band's spins are split.", "Coordinates of k are in the reciprocal axes of the conventional cell.", "The remaining notes are on the crystal's structure and ground state.", "The gap in r²SCAN+rVV10 is typically 20 to 30% too narrow, by our tests."], "structure": {"cell": {"a": 14.211, "b": 7.088, "c": 14.969, "beta": 103.6}, "sites": [["N", "8f", 0.0866, 0.2293, 0.0769], ["H", "8f", 0.029, 0.1802, 0.6442], ["H", "8f", 0.0339, 0.3432, 0.183], ["H", "8f", 0.1307, 0.123, 0.9653], ["H", "8f", 0.1631, 0.3252, 0.5822], ["Hg", "8f", 0.2356, 0.177, 0.1681], ["C", "8f", 0.0185, 0.2166, 0.5722], ["C", "8f", 0.0164, 0.3057, 0.1106], ["C", "8f", 0.0704, 0.1852, 0.9875], ["C", "8f", 0.0747, 0.342, 0.4453], ["C", "8f", 0.0924, 0.2958, 0.5382], ["C", "8f", 0.1487, 0.4449, 0.4076], ["O", "8f", 0.1289, 0.4807, 0.322], ["O", "8f", 0.2244, 0.4992, 0.4628], ["Br", "8f", 0.1635, 0.0066, 0.7969]], "relaxed_in": "r²SCAN+rVV10", "starting_structure": "a measured one from the Crystallography Open Database"}, "values": {"r²SCAN_gap_without_the_coupling_eV": 3.01, "r²SCAN_gap_with_the_coupling_eV": 2.99, "valence_top_at": "near k = (0.08, 0, 0.46)", "conduction_bottom_at": "Γ", "valence_spin_splitting_meV": 0, "valence_spin_splitting_coefficient_α_eV_Å": 0, "conduction_spin_splitting_meV": 0, "conduction_spin_splitting_coefficient_α_eV_Å": 0}, "ground_state": {"method": "r²SCAN+rVV10", "program": "dft", "energy_above_hull_meV_per_atom": 246, "magnetic_order": "none"}, "notes_on_the_results": {"notes": ["Without the coupling, neither edge is a threefold level that lies clear of the other bands, so no split-off energy is given."]}, "run_times": {"this_property": ["r²SCAN single point, 2 runs (60 atoms): 10 s (15 k-points) and 24 s (64 k-points) on 16 vCPUs (AMD EPYC).", "r²SCAN single point with band energies, 2 runs (60 atoms, 15 k-points): 15 s (bands at 21 k-points) and 26 s (bands at 51 k-points) on 16 vCPUs (AMD EPYC).", "r²SCAN+SOC single point with band energies (60 atoms, 15 k-points, with a search for the band edges over many further k-points): 38 s on 16 vCPUs (AMD EPYC).", "Together these used 30 vCPU-minutes."]}}